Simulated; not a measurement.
{"compound": "Fe(hfac)3", "formula": "C15H3F18FeO6", "g_per_mol": 677.0, "ligands_with_charges_guessed_from_their_bond_lengths": {"hfac": "FC(F)(F)C(=O)C=C([O-])C(F)(F)F, bound by 2 O in the start"}, "crystal": "This packing is hypothetical. The start is the measured structure of Cr(hfac)3 (at 91 K, Philip G. Jessop et al., 2002, doi:10.1021/ic020057h; COD 4318157), with its Cr replaced by Fe. A real crystal of the compound, if there is one, may pack or join in another way, which would probably make it less volatile. As it's used here, it's in P2_1/c and is made of molecules, with 4 C15H3F18FeO6 in a primitive cell.", "method": "Plane-wave PAW DFT in VASP 6.6.1, at 520 eV, without spin–orbit coupling. rev-vdW-DF2 relaxed the crystal, with its cell and in its starting symmetry unless a mode at Γ proved clearly unstable, and the free molecule. r²SCAN-D4, r²SCAN+rVV10 and, in all but the dearest crystals, PBE0-D4 are single points on those structures. The compound is taken to stay this crystal and to evaporate whole: melting, other crystal forms, the loss of a ligand and decomposition weren't calculated, so a value doesn't show that it can be sublimed. Each molecule is in a cube that keeps it over 9 Å from its images, with a dipole correction. The crystal's k-mesh is 2×2×1 for its energies, in a primitive cell of 8.8×12.9×19.3 Å, and repeats over at least 10.5 Å for its relaxation. PBE0's exact exchange is cut off at 7 Å in both phases. No larger or smaller molecule was tried in the vapour. Its vibrations weren't calculated, so it has no vapour pressure, and the crystal's stability is untested.", "known_errors": ["In a check against measurements, rev-vdW-DF2 met our marks for enthalpies and temperatures, but missed our mark for changes between like compounds. They're mostly halides, carbonyls, cyclopentadienyls and β-diketonates, with no amide or alkoxide. Some vibrations, single points and gases' shapes were redone after its first scores.", "On 69 measured crystals the enthalpy's mean error was 13% in rev-vdW-DF2, 13% in r²SCAN-D4, 19% in r²SCAN+rVV10 and 11% in PBE0-D4, with biases of +8%, +3%, +17% and +3%. Part of that is the measurements', as two of one compound differ by 13% on average, in the 39 that have several. In rev-vdW-DF2 the change between 92 like pairs was off by 14 kJ/mol (81% of its mean size), with the right sign in 40 of the 53 changes of 10 kJ/mol or more.", "On 29, the kelvins at which a measured pressure is reached were off by 8%, 12%, 8% and 12%, in that order of methods, and the pressures by a mean 1.0, 1.6, 1.0 and 1.7 powers of ten. For the 16 metal-organics, hypothetical packings included, log10 of the calculated pressure over the measured one averaged +1.2, +1.9, +0.1 and +2.4, and 9 M(acac)3's entropies of sublimation were 12 to 20% too high, which r²SCAN+rVV10's high enthalpies offset.", "Hypothetical packings were off by 24% in 25 enthalpies and 15% in 6 temperatures, in rev-vdW-DF2. The worst temperature, ZrBr4's, was off by -44%.", "A second DFT program, our DFT code, repeated 44 early crystals' static energies on the same structures. It differed by a mean 1.5% in r²SCAN+rVV10, but was always lower in rev-vdW-DF2: by 4 to 7% for compounds with carbon, and by up to 18% for halides.", "In small crystals, 680 eV (six tested) or finer grids (five) moved the static energies by 0.6% at most. Another 3 Å on the least vacuum and the mesh's least repeat (eleven) moved them by up to 0.3%, or 2% in SbI3. A larger cell for the vibrations moved six crystals' entropies by up to 1.6%, and their lowest optical modes by up to 7%, but in 39 whose first cell had forces of over 0.04 eV/Å it moved the entropy by up to 6%, and in 17 of those a low mode by 10 to 58%. ", "For a random 30 early molecules of over 35 atoms, a longer search of the gas's shapes, from another seed, gained at most 0.6 kJ/mol (0.3% of the static energy). "], "spin": {"net_unpaired_electrons": "5", "about": "The lowest that was found in r²SCAN, for the molecule relaxed in each of its lower spins. It's held in both phases, with the crystal's molecules parallel.", "others_in_kJ_per_mol_above_it": {"1": 20, "3": 58}}, "sublimation": [{"change": "Fe(hfac)3, crystal → Fe(hfac)3, gas", "static_energy_kJ_per_mol": {"rev-vdW-DF2": 120.9, "r²SCAN-D4": 125.0, "r²SCAN+rVV10": 154.7, "PBE0-D4": 106.5, "range": "48.2 kJ/mol, 38% of their mean size"}, "enthalpy_at_298_K_kJ_per_mol_guessed_as_2RT_less": {"rev-vdW-DF2": 115.9, "r²SCAN-D4": 120.1, "r²SCAN+rVV10": 149.7, "PBE0-D4": 101.6, "range": "48.1 kJ/mol, 39% of their mean size"}}], "parts_of_the_first_static_energy_kJ_per_mol": {"parting_the_rigid_molecules_in_rev-vdW-DF2": 128.9, "their_relaxing_in_the_gas_in_rev-vdW-DF2": -8.0, "the_D4_term_of_r²SCAN-D4": 76.2, "the_D4_term_of_PBE0-D4": 122.7}, "in_rev-vdW-DF2": {"mean_bonds_Å": {"relaxed_crystal": {"Fe–O": 2.015}, "gas": {"Fe–O": 2.016}}, "crystal": {"density_g_per_cm3": 2.06, "short_contacts_between_molecules_Å": {"F···C": 2.89, "F···F": 2.68, "F···H": 2.51, "Fe···F": 3.99}, "space_group": "P2_1/c", "hall_symbol": "-P 2ybc", "cell_Å_and_degrees": [8.794, 12.878, 21.014, 90.0, 113.513, 90.0], "fractional_sites": "Fe 0.7462 0.9862 0.7788; F 0.6854 0.3184 0.8664; F 0.8516 0.2803 0.9739; F 0.9522 0.2975 0.8942; F 0.6318 0.8108 0.9445; F 0.6372 0.9452 0.0098; F 0.8703 0.8746 0.0159; F 0.6077 0.1119 0.5181; F 0.7766 0.9806 0.5635; F 0.8559 0.1396 0.5996; F 0.2123 0.1688 0.6547; F 0.1462 0.0418 0.5781; F 0.1740 0.0107 0.6851; F 0.3209 0.9493 0.8354; F 0.2771 0.8460 0.9094; F 0.3117 0.7809 0.8191; F 0.8278 0.6435 0.6509; F 0.6394 0.7608 0.5958; F 0.6024 0.6571 0.6716; O 0.7971 0.1227 0.8297; O 0.7114 0.9279 0.8601; O 0.7728 0.0470 0.6955; O 0.5026 0.0230 0.7308; O 0.9866 0.9417 0.8197; O 0.6990 0.8495 0.7278; C 0.7530 0.0787 0.9316; C 0.4876 0.0597 0.6169; C 0.9750 0.7959 0.7474; C 0.7887 0.1459 0.8871; C 0.7222 0.9732 0.9154; C 0.6585 0.0593 0.6352; C 0.4226 0.0457 0.6673; C 0.0541 0.8685 0.7996; C 0.8017 0.7924 0.7152; C 0.8215 0.2617 0.9065; C 0.7119 0.9000 0.9716; C 0.7245 0.0742 0.5781; C 0.2355 0.0656 0.6459; C 0.2433 0.8610 0.8407; C 0.7183 0.7116 0.6580; H 0.7544 0.1080 0.9804; H 0.4041 0.0759 0.5636; H 0.0479 0.7389 0.7336"}, "gas": {"Fe(hfac)3": {"search": "The learned potential OrbMol-v2 relaxed 16 shaken starts, with any groups turned, and no other isomer tried. DFT relaxed the shape that it has in the crystal's start, and the potential's lowest. They ended within 0.3 kJ/mol.", "ligand_atoms_at_bonding_distance": "Fe has 6 O", "dipole_D_in_r²SCAN": 0.09, "structure_Å": "Fe 0.280 0.079 -0.171; F 2.608 -2.760 -3.030; F 3.834 -1.212 -3.995; F 4.249 -1.803 -1.921; F -0.329 3.049 -3.710; F 1.718 2.936 -4.497; F 1.323 4.002 -2.618; F -2.488 -3.650 2.507; F -1.207 -2.171 3.508; F -0.306 -3.896 2.485; F -2.841 -1.987 -3.168; F -4.326 -2.280 -1.575; F -3.813 -0.249 -2.237; F 3.164 0.059 3.391; F 3.357 2.173 2.817; F 2.184 1.616 4.591; F -2.438 2.186 3.961; F -3.333 0.704 2.607; F -3.059 2.781 1.941; O 1.742 -0.843 -1.175; O 0.510 1.594 -1.463; O -0.091 -1.517 1.034; O -1.199 -0.657 -1.333; O 1.543 0.744 1.230; O -1.158 1.091 0.859; C 2.048 0.640 -3.022; C -2.258 -2.122 0.228; C 0.001 1.416 2.925; C 2.273 -0.529 -2.286; C 1.179 1.627 -2.543; C -1.193 -2.141 1.137; C -2.163 -1.399 -0.966; C 1.268 1.113 2.416; C -1.124 1.399 2.091; C 3.259 -1.586 -2.822; C 0.975 2.920 -3.359; C -1.307 -2.985 2.421; C -3.307 -1.484 -1.996; C 2.506 1.242 3.324; C -2.502 1.782 2.666; H 2.571 0.792 -3.961; H -3.146 -2.715 0.429; H -0.105 1.713 3.964"}}}, "run_times": ["r²SCAN single point on a molecule, to choose its spin, in VASP, 6 runs (43 atoms): 174 to 388 s each on 16 vCPUs (AMD EPYC, Intel Xeon).", "rev-vdW-DF2 relaxation of a molecule in VASP, 4 runs (43 atoms): 4,272 to 6,284 s each on 16 vCPUs (AMD EPYC).", "rev-vdW-DF2 relaxation of a crystal and its cell in VASP, 2 runs (172 atoms): 6,201 to 11,124 s each on 16 vCPUs (AMD EPYC).", "single points on a crystal, up to r²SCAN+rVV10, in VASP (172 atoms): 5,500 s on 16 vCPUs (AMD EPYC).", "single points in VASP, with no result as it passed its time limit: 54,004 s on 32 vCPUs (Intel Xeon).", "single points on a crystal, up to PBE0, in VASP (172 atoms): 46,801 s on 60 vCPUs (AMD EPYC).", "rev-vdW-DF2 single point on a molecule in its crystal's shape, in VASP (43 atoms): 2,366 s on 16 vCPUs (AMD EPYC).", "a search of a molecule's shapes, with the learned potential OrbMol-v2 (43 atoms): 48 s on 8 vCPUs (AMD EPYC).", "single points on a molecule, up to r²SCAN+rVV10, in VASP (43 atoms): 3,161 s on 16 vCPUs (AMD EPYC).", "single points on a molecule, up to PBE0, in VASP (43 atoms): 3,267 s on 16 vCPUs (AMD EPYC)."]}